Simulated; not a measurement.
{"formula": "FeSc(AsO4)2", "space_group": "I-4m2", "property": "relaxed structure and formation energy", "method": {"name": "r²SCAN+U (U = 2.5 eV on Fe)", "program": "dft", "known_error": "On oxides and halides with a U in our tests, it missed measured formation enthalpies by 0.03 eV per atom and volumes by 1% on average. Its competing phases and elements may have used any of our builds. Put on one zero, their energies agreed within 0.13 meV per atom in nine of ten, but about one magnetic run in fifty ended in another state."}, "notes": ["A learned potential took the relaxation's first steps, and DFT finished it. No distortion of lower symmetry was looked for, except any that an order of spins or orbitals brings, so the crystal may be unstable against one.", "The hull is built from a list of measured and predicted phases of these elements, in the same method. Most of those were relaxed by a learned potential and then loosely by DFT, which in a few left the potential's cell as it was.", "The energies of the metals with a U, and of O₂, F₂ and Cl₂, each have a shift that is fitted to measured formation enthalpies.", "A label such as As1 counts that element's sites, in the structure's order.", "Our list of phases has no other structure of this formula, so none was compared.", "Its gap is called direct or indirect in the zone of the magnetic cell, which is twice as large as the crystal's primitive cell and folds its bands.", "In our tests on oxides, the gap in r²SCAN with a U missed measured ones by 0.5 eV on average, and was about as often too wide as too narrow.", "r²SCAN+U can choose the wrong magnetic order, or give one to a crystal that really has none."], "structure": {"cell": {"a": 6.626, "c": 6.107}, "sites": [["Fe", "2a", 0, 0, 0], ["Sc", "2c", 0, 0.5, 0.25], ["As", "2b", 0, 0, 0.5], ["As", "2d", 0, 0.5, 0.75], ["O", "8i", 0.1871, 0, 0.6855], ["O", "8i", 0.3095, 0, 0.0656]], "relaxed_in": "r²SCAN+U (U = 2.5 eV on Fe)", "before_relaxation": {"source": "a calculated one from the Alexandria database", "space_group": "I-4m2", "cell": {"a": 6.728, "c": 6.175}, "sites": [["Fe", "2a", 0, 0, 0], ["Sc", "2c", 0, 0.5, 0.25], ["As", "2b", 0, 0, 0.5], ["As", "2d", 0, 0.5, 0.75], ["O", "8i", 0.1865, 0, 0.6889], ["O", "8i", 0.3104, 0, 0.0622]]}}, "values": {"formation_energy_eV_per_atom": -2.002, "energy_above_hull_meV_per_atom": 54, "band_gap_eV": 2.67, "gap_is_direct": false, "least_direct_gap_eV": 2.69, "density_g_per_cm3": 4.69, "volume_Å3_per_atom": 11.17, "magnetic_order": "antiferromagnetic", "kind_of_order_is_decided_in_this_method": true, "net_moment_μB_per_formula_unit": 0.0, "dimensions_of_bonding": 3, "is_polar": false, "nearest_neighbours_Å": {"As–O": 1.68, "Fe–O": 2.09, "Sc–O": 2.11}, "neighbours": {"Fe": "8 O (4 at 2.09 and 4 at 2.29 Å)", "Sc": "8 O (4 at 2.11 and 4 at 2.30 Å)", "As1": "4 O at 1.68 Å [AsO₄ tetrahedron, angles 95 to 117°]", "As2": "4 O at 1.69 Å [AsO₄ tetrahedron, angles 97 to 116°]", "O1": "1 As at 1.68 Å, 1 Sc at 2.11 Å and 1 Fe at 2.29 Å", "O2": "1 As at 1.69 Å, 1 Fe at 2.09 Å and 1 Sc at 2.30 Å"}, "shortest_distances_of_other_pairs_Å": {"Fe–Sc": 3.65}, "lowest_mixture_of_other_formulas": [{"formula": "ScAsO4", "space_group": "I4_1/amd", "share_of_atoms": 0.5, "formation_energy_eV_per_atom": -2.57, "structure_is_from": "the Materials Project"}, {"formula": "FeAsO4", "space_group": "Pbcn", "share_of_atoms": 0.5, "formation_energy_eV_per_atom": -1.542, "structure_is_from": "our own calculations"}], "energy_above_that_mixture_meV_per_atom": 54}, "notes_on_the_results": {"notes": ["Through its 8 O, Fe shares edges with 4 Sc and 2 As, and corners with 4 As. Through its 8 O, Sc shares edges with 4 Fe and 2 As, and corners with 4 As. Through its 4 O, As1 shares edges with 2 Fe, and corners with 4 Sc. Through its 4 O, As2 shares edges with 2 Sc, and corners with 4 Fe.", "The formation energy is relative to Fe's fitted energy, hcp Sc (ferromagnetic in r²SCAN, unlike the real metal; the moments lower that metal by about 40 meV per Sc atom), black As (not its usual form) and O₂'s fitted energy.", "The FeAsO₄ in the mixture lies 3 meV per atom below a measured form, which is in space group P2_1/c (COD 1544550).", "Occupations of the d shells' natural orbitals, out of 1 for each spin, with U = 2.5 eV on Fe: Fe, majority 0.99 × 5 and minority 0.19, 0.15, 0.14 × 2, 0.09."]}, "run_times": {"relaxation_and_ground_state": ["The learned potential PET-OMat, first guess at the structure, which DFT may not use (12 atoms): 7 s on 4 vCPUs (Intel Xeon).", "r²SCAN+U single point, 8 runs (spin-polarised): from 12 s (12 atoms, 4×4×4 k-mesh) to 34 s (48 atoms, 16 k-points, light settings) on 4 vCPUs (AMD EPYC), summing to 2.9 min.", "r²SCAN+U single point (24 atoms, 128 k-points, spin-polarised): 27 s on 16 vCPUs (AMD EPYC).", "r²SCAN+U relaxation (12 atoms, 4×4×4 k-mesh, spin-polarised, 6 steps): 25 s on 4 vCPUs (AMD EPYC).", "r²SCAN+U single point (12 atoms, 4×4×4 k-mesh, light settings): 7 s on 4 vCPUs (AMD EPYC).", "r²SCAN+U single point with band energies, 2 runs (24 atoms, 128 k-points, spin-polarised): 30 s (bands at 11 k-points) and 48 s (bands at 64 k-points) on 16 vCPUs (AMD EPYC).", "Together these used 42 vCPU-minutes."]}}